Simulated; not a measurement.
{"formula": "In2O3", "crystal": "In2O3", "space_group": "Ia-3", "property": "how much a point defect lowers the lattice thermal conductivity", "of": {"defect": "Nb on In's site", "site": "24d (0.2838, 0, 0.25)", "charge": 2, "unpaired_electrons": 0, "guest's_distance_from_that_site_in_r²SCAN_Å": 0.03, "masses_amu": {"Nb": 92.9, "In": 114.8}, "1e20_per_cm3_as_percent_of_the_atoms": 0.13}, "series": ["Defects on In's site in In2O3, at a charge of +2, as scatterers of heat", "Nb on In's site in In2O3, at each charge, as a scatterer of heat", "Nb on In's site in different crystals, at a charge of +2, as a scatterer of heat"], "method": {"programs": "VASP 6.6.1 for the forces, phono3py 4.13 for three-phonon scattering and the Boltzmann equation, FourPhonon 1.3 for four-phonon scattering, and our own scripts for the sum over the three lowest branches, isotope scattering (by Tamura's formula), relaxations, force constants and T-matrix", "steps": ["The defect's spin and starting structure were taken from a separate search of ours in VASP, among several structures. By that search's energies in r²SCAN, set against HSE06's band edges, this is its stable charge for Fermi levels from 0 to 2.5 eV above the valence-band top, in a gap of 2.61 eV.", "It was relaxed in r²SCAN in supercells of 80 and 160 sites, and from r²SCAN's structure in HSE06 and in PBEsol in 80, each at that method's own lattice constants, in a uniform background charge. Its distances and stretching constants are given for the large supercell in r²SCAN, and for the small one in the other two.", "In each of those, force constants were calculated for the guest and its first neighbours, and for any far-moved or spin-bearing atoms and their neighbours, by moves of ±0.02 Å, with symmetry used for equivalent atoms. In r²SCAN's small supercell that was done for the nearest 13 atoms, out to about the second neighbours, and every method takes the outer ones' part from there. HSE06 and PBEsol take the change from the small supercell to the large one from r²SCAN. Further out, to about 9 Å, the change in the force constants comes from the defect's strain and the pure crystal's third-order constants.", "Each phonon's rate of scattering is the T-matrix's, which holds to all orders for one defect in an endless crystal (after Mingo and others, 2010). It's averaged over the defect's orientations, multiplied by the concentration, and added to the phonon's other rates. A rate that is given for a frequency is a weighted mean over the phonons within about 12% of it, each scaled to it as the fourth power (or within about 20% and as the square, for the pure crystal's). So near a sharp resonance it can be far from the rate at that very frequency. Mass and bonds interfere, so their separate parts don't add up to the whole. A resonance here is a frequency at which one scattering channel's phase shift rises through an odd multiple of π/2, where that channel scatters as strongly as it can. It may be sharp or very broad, and is counted only if the shift goes on by at least 0.1π before it falls back. The shifts are found with the crystal's spectrum smoothed over about 0.2% of its highest frequency, so a resonance that needs a sharper feature of that spectrum, such as a flat band's edge, isn't counted. In 200 tests on coarser grids of frequencies and wavevectors, 96% gave the same result within 3%. In the others the lowest resonance moved by up to 60%, or was found on only one grid.", "The pure crystal was relaxed in each method, at 0 K and with no thermal expansion. HSE06's was relaxed in r²SCAN with the hybrid's change in the forces and stress added, as found in a supercell of 80 atoms.", "Its harmonic force constants come from moving each atom by ±0.02 Å, in r²SCAN in a supercell of 160 atoms. HSE06's and PBEsol's are those, plus the method's own difference from r²SCAN in 80 atoms. Each supercell has one k-point, away from Γ, and a cutoff of 420 eV. The dipoles' long-range part has VASP's Born charges in PBEsol, and the electronic permittivity in r²SCAN from our DFT code. It's multiplied by 1.06 in HSE06 and 0.88 in PBEsol, as fitted to their distant force constants.", "Its third- and fourth-order constants were fitted to the forces in small, randomly shaken supercells, in r²SCAN and in PBEsol. HSE06 has no fit of its own. It takes r²SCAN's, with the third order multiplied by 1.03, the ratio of the two methods' cubic forces in one shaken supercell.", "The conductivity is the lattice's alone, with three-phonon, four-phonon and natural isotope scattering, and is a mean over directions unless one is named. Relaxation times were summed over a mesh of 343 wavevectors, except in the three lowest branches, which our own script summed over 6,000 distinct ones that crowd towards Γ. There the three- and four-phonon rates are interpolated, with the three-phonon ones near Γ calculated on meshes two and four times as fine. For longer waves than were calculated, both are taken to fall as the square of the frequency. What the full solution of the Boltzmann equation adds to the relaxation times' result was taken from a mesh of 125 wavevectors, and the tunnelling between branches was added."], "known_error": "This method missed our pass mark against measurements at 300 K. For 11 impurities that give few free carriers, r²SCAN's added thermal resistivity is typically off by a factor of 1.6, either way, where the mark was 1.5. The worst three are off by 2.5 to 3, and the conductivity itself typically by 22%. Of 21 pairs of their samples that differ clearly, 15 are in the right order. A twelfth impurity gave no result. No oxide is in that check. It's much worse for dopants that give free carriers. For five in Si, 3C-SiC and GaN, the measured added resistivity is typically four times r²SCAN's, and can be far more, probably because the carriers' own scattering is left out. So these values aren't those of a crystal with that many free carriers. The change in the force constants is cut off beyond the nearest atoms, in every method alike. Against r²SCAN's own forces for a frozen sound wave, on ten dopants, that put the bonds' part of the scattering off by about 10% in the middle of the acoustic band, and by a typical factor of 1.5 (2.7 at worst) at the lowest frequencies tested, either way. Against published calculations of 12 defects, r²SCAN's added resistivity is within 40% for nine. For three shallow dopants it's about two to four times smaller than theirs, which we haven't explained."}, "results": {"r²SCAN": {"mean_conductivity_at_300_K_without_free_carriers_W_per_m_K": {"pure": 12.9, "1e17 per cm³": 12.9, "1e18 per cm³": 12.9, "1e19 per cm³": 12.8, "1e20 per cm³": 11.8, "1e21 per cm³": 8.3}, "defects_per_cm3_that_lower_it_by": {"a tenth": 1.3e+20, "half": "over 1e21"}, "with_1e20_defects_per_cm3": {"fall_at_300_K_percent": 8.2, "added_thermal_resistivity_at_300_K_m_K_per_kW": 7.0, "conductivity_at_300_K_with_part_of_the_scattering_W_per_m_K": {"the change of mass alone": 12.8, "the change of the bonds alone": 11.8}, "other_conductivities_W_per_m_K": {"at 200 K": {"pure": 22.4, "with_defects": 19.4}, "at 400 K": {"pure": 9.29, "with_defects": 8.75}, "at 600 K": {"pure": 6.12, "with_defects": 5.9}, "with boundaries that limit free paths to 20 nm, at 300 K": {"pure": 3.85, "with_defects": 3.54}, "with boundaries that limit free paths to 100 nm, at 300 K": {"pure": 6.41, "with_defects": 5.79}, "with boundaries that limit free paths to 1000 nm, at 300 K": {"pure": 10.1, "with_defects": 9.19}}, "below_which_half_of_the_heat_is_carried_by_relaxation_times_at_300_K": {"frequency_THz": {"pure": 1.6}, "free_path_nm": {"pure": 140}}, "mean_scattering_rates_of_phonons_at_300_K_per_ns": {"0.5 THz": {"by_the_defects": 0.021, "by_their_mass_alone": 0.00057, "by_their_bonds_alone": 0.02, "in_the_pure_crystal": 4.0}, "1 THz": {"by_the_defects": 0.33, "by_their_mass_alone": 0.009, "by_their_bonds_alone": 0.32, "in_the_pure_crystal": 14}, "1.5 THz": {"by_the_defects": 1.7, "by_their_mass_alone": 0.048, "by_their_bonds_alone": 1.7, "in_the_pure_crystal": 30}, "2 THz": {"by_the_defects": 6.0, "by_their_mass_alone": 0.16, "by_their_bonds_alone": 6.2, "in_the_pure_crystal": 52}, "3 THz": {"by_the_defects": 41, "by_their_mass_alone": 1.1, "by_their_bonds_alone": 42, "in_the_pure_crystal": 110}, "4 THz": {"by_the_defects": 53, "by_their_mass_alone": 4.4, "by_their_bonds_alone": 53, "in_the_pure_crystal": 190}}}, "lowest_resonance": "none up to 4.8 THz, below which over 90% of the pure crystal's heat is carried", "the_guest's_neighbours": [{"to": "2 O", "distance_Å": 1.95, "stretching_constant_eV_per_Å2": 10.2}, {"to": "2 O", "distance_Å": 1.96, "stretching_constant_eV_per_Å2": 9.4}, {"to": "2 O", "distance_Å": 2.16, "stretching_constant_eV_per_Å2": 1.9}], "In's_neighbours_in_the_pure_crystal": [{"to": "2 O", "distance_Å": 2.14, "stretching_constant_eV_per_Å2": 6.1}, {"to": "2 O", "distance_Å": 2.21, "stretching_constant_eV_per_Å2": 3.6}, {"to": "2 O", "distance_Å": 2.23, "stretching_constant_eV_per_Å2": 3.3}], "principal_stiffnesses_against_moving_that_atom_alone_eV_per_Å2": {"Nb": [26.7, 29.0, 30.5], "In in the pure crystal": [12.9, 16.6, 19.3]}}, "HSE06": {"mean_conductivity_at_300_K_without_free_carriers_W_per_m_K": {"pure": 12.3, "1e17 per cm³": 12.3, "1e18 per cm³": 12.3, "1e19 per cm³": 12.2, "1e20 per cm³": 11.3, "1e21 per cm³": 7.89}, "defects_per_cm3_that_lower_it_by": {"a tenth": 1.2e+20, "half": "over 1e21"}, "with_1e20_defects_per_cm3": {"fall_at_300_K_percent": 8.4, "added_thermal_resistivity_at_300_K_m_K_per_kW": 7.5, "conductivity_at_300_K_with_part_of_the_scattering_W_per_m_K": {"the change of mass alone": 12.2, "the change of the bonds alone": 11.3}, "other_conductivities_W_per_m_K": {"at 200 K": {"pure": 21.1, "with_defects": 18.3}, "at 400 K": {"pure": 8.93, "with_defects": 8.39}, "at 600 K": {"pure": 5.99, "with_defects": 5.77}, "with boundaries that limit free paths to 20 nm, at 300 K": {"pure": 3.85, "with_defects": 3.53}, "with boundaries that limit free paths to 100 nm, at 300 K": {"pure": 6.29, "with_defects": 5.66}, "with boundaries that limit free paths to 1000 nm, at 300 K": {"pure": 9.77, "with_defects": 8.84}}, "below_which_half_of_the_heat_is_carried_by_relaxation_times_at_300_K": {"frequency_THz": {"pure": 1.6}, "free_path_nm": {"pure": 130}}, "mean_scattering_rates_of_phonons_at_300_K_per_ns": {"0.5 THz": {"by_the_defects": 0.022, "by_their_mass_alone": 0.00053, "by_their_bonds_alone": 0.021, "in_the_pure_crystal": 4.2}, "1 THz": {"by_the_defects": 0.35, "by_their_mass_alone": 0.0085, "by_their_bonds_alone": 0.34, "in_the_pure_crystal": 14}, "1.5 THz": {"by_the_defects": 1.8, "by_their_mass_alone": 0.044, "by_their_bonds_alone": 1.8, "in_the_pure_crystal": 32}, "2 THz": {"by_the_defects": 6.2, "by_their_mass_alone": 0.15, "by_their_bonds_alone": 6.3, "in_the_pure_crystal": 55}, "3 THz": {"by_the_defects": 50, "by_their_mass_alone": 1.1, "by_their_bonds_alone": 52, "in_the_pure_crystal": 120}, "4 THz": {"by_the_defects": 61, "by_their_mass_alone": 4.6, "by_their_bonds_alone": 62, "in_the_pure_crystal": 210}}}, "lowest_resonance": "none up to 4.8 THz, below which over 90% of the pure crystal's heat is carried", "the_guest's_neighbours": [{"to": "2 O", "distance_Å": 1.93, "stretching_constant_eV_per_Å2": 10.3}, {"to": "2 O", "distance_Å": 1.96, "stretching_constant_eV_per_Å2": 9.2}, {"to": "2 O", "distance_Å": 2.15, "stretching_constant_eV_per_Å2": 1.7}], "In's_neighbours_in_the_pure_crystal": [{"to": "2 O", "distance_Å": 2.13, "stretching_constant_eV_per_Å2": 5.9}, {"to": "2 O", "distance_Å": 2.21, "stretching_constant_eV_per_Å2": 3.4}, {"to": "2 O", "distance_Å": 2.22, "stretching_constant_eV_per_Å2": 3.3}], "principal_stiffnesses_against_moving_that_atom_alone_eV_per_Å2": {"Nb": [27.6, 30.2, 31.9], "In in the pure crystal": [12.9, 16.7, 19.6]}}, "PBEsol": {"mean_conductivity_at_300_K_without_free_carriers_W_per_m_K": {"pure": 12.2, "1e17 per cm³": 12.2, "1e18 per cm³": 12.2, "1e19 per cm³": 12.1, "1e20 per cm³": 11.1, "1e21 per cm³": 7.69}, "defects_per_cm3_that_lower_it_by": {"a tenth": 1.2e+20, "half": "over 1e21"}, "with_1e20_defects_per_cm3": {"fall_at_300_K_percent": 8.8, "added_thermal_resistivity_at_300_K_m_K_per_kW": 7.9, "conductivity_at_300_K_with_part_of_the_scattering_W_per_m_K": {"the change of mass alone": 12.1, "the change of the bonds alone": 11.1}, "other_conductivities_W_per_m_K": {"at 200 K": {"pure": 21.1, "with_defects": 18.1}, "at 400 K": {"pure": 8.81, "with_defects": 8.25}, "at 600 K": {"pure": 5.85, "with_defects": 5.62}, "with boundaries that limit free paths to 20 nm, at 300 K": {"pure": 3.67, "with_defects": 3.35}, "with boundaries that limit free paths to 100 nm, at 300 K": {"pure": 6.1, "with_defects": 5.47}, "with boundaries that limit free paths to 1000 nm, at 300 K": {"pure": 9.62, "with_defects": 8.65}}, "below_which_half_of_the_heat_is_carried_by_relaxation_times_at_300_K": {"frequency_THz": {"pure": 1.5}, "free_path_nm": {"pure": 130}}, "mean_scattering_rates_of_phonons_at_300_K_per_ns": {"0.5 THz": {"by_the_defects": 0.027, "by_their_mass_alone": 0.00062, "by_their_bonds_alone": 0.026, "in_the_pure_crystal": 4.2}, "1 THz": {"by_the_defects": 0.42, "by_their_mass_alone": 0.0099, "by_their_bonds_alone": 0.41, "in_the_pure_crystal": 14}, "1.5 THz": {"by_the_defects": 2.1, "by_their_mass_alone": 0.052, "by_their_bonds_alone": 2.1, "in_the_pure_crystal": 31}, "2 THz": {"by_the_defects": 7.7, "by_their_mass_alone": 0.18, "by_their_bonds_alone": 8.0, "in_the_pure_crystal": 56}, "3 THz": {"by_the_defects": 49, "by_their_mass_alone": 1.3, "by_their_bonds_alone": 50, "in_the_pure_crystal": 120}, "4 THz": {"by_the_defects": 58, "by_their_mass_alone": 4.4, "by_their_bonds_alone": 59, "in_the_pure_crystal": 190}}}, "lowest_resonance": "none up to 4.6 THz, below which over 90% of the pure crystal's heat is carried", "the_guest's_neighbours": [{"to": "2 O", "distance_Å": 1.95, "stretching_constant_eV_per_Å2": 9.8}, {"to": "2 O", "distance_Å": 1.96, "stretching_constant_eV_per_Å2": 9.1}, {"to": "2 O", "distance_Å": 2.16, "stretching_constant_eV_per_Å2": 2.0}], "In's_neighbours_in_the_pure_crystal": [{"to": "2 O", "distance_Å": 2.14, "stretching_constant_eV_per_Å2": 5.8}, {"to": "2 O", "distance_Å": 2.21, "stretching_constant_eV_per_Å2": 3.5}, {"to": "2 O", "distance_Å": 2.23, "stretching_constant_eV_per_Å2": 3.3}], "principal_stiffnesses_against_moving_that_atom_alone_eV_per_Å2": {"Nb": [25.3, 27.8, 29.5], "In in the pure crystal": [12.3, 15.7, 18.3]}}}, "agreement": "At 300 K, 1e20 of these defects per cm³ lower the mean conductivity by 8.2% in r²SCAN, 8.4% in HSE06 and 8.8% in PBEsol. So the methods agree closely on the added resistivity, whose largest value is 1.14 times the smallest. Beside that of the In that it replaces, the guest's mean stiffness is 76% higher in r²SCAN, 82% higher in HSE06 and 78% higher in PBEsol. In every method the change of the bonds alone scatters more than that of mass. None of them has a resonance in the range that was searched.", "structure": {"host": {"cell_in_Å": {"r²SCAN": {"a": 10.176}, "HSE06": {"a": 10.151}, "PBEsol": {"a": 10.17}}, "sites_in_r²SCAN": [["In", "8a", 0.0, 0.0, 0.0], ["In", "24d", 0.2838, 0.0, 0.25], ["O", "48e", 0.0954, 0.1402, 0.6321]], "starting_structure": "a measured one from the Crystallography Open Database"}, "the_guest's_place_in_r²SCAN_as_fractions_of_the_cell": [0.281, 0.0, 0.25], "nearby_atoms_in_r²SCAN_in_Å_from_the_guest_with_x_along_a_and_y_in_the_plane_of_a_and_b": [["Nb", 0.0, 0.0, 0.0], ["O", -1.42, 0.86, 1.01], ["O", -1.42, -0.86, -1.01], ["O", 0.65, 1.2, -1.41], ["O", 0.65, -1.2, 1.41], ["O", 1.2, -1.39, -1.15], ["O", 1.2, 1.39, 1.15], ["In", 2.26, -0.03, -2.55], ["In", 2.26, 0.03, 2.55], ["In", -0.3, 2.22, 2.58], ["In", -0.3, -2.22, -2.58], ["In", 2.26, 2.56, -0.32], ["In", 2.26, -2.56, 0.32]]}, "notes": {"on all the methods": ["These values are for this defect alone, spread at random, with no clusters or precipitates. The higher concentrations may be far more than the crystal can dissolve.", "A charged defect comes with free carriers or with other defects that balance its charge, and their own scattering is left out, as is any heat that carriers conduct. For a shallow dopant, the free carriers can scatter more than the dopant does.", "The charge's pull on the ions is included only within the supercell. In 16 tests in r²SCAN, carrying it on to 11 Å by Coulomb's law typically raised the added resistivity by about 10% (from −4 to +21%), so it's probably a little low here, unless other charges screen that pull. The rates at the lowest frequencies typically rose by half, and at most nearly threefold, while some others fell. In 56 more tests it moved the lowest resonance by over 10% in about a tenth, and at most by a factor of two.", "Spin–orbit coupling is left out.", "In r²SCAN, the added resistivity at 1e20 per cm³ changes by 2.9% without the finest mesh of wavevectors, by relaxation times, and by 5.5% if the second neighbours' own force constants come from the strain alone.", "The pure crystal's own force constants and scattering rates were calculated once beforehand, in 3,267 core-hours, which the runs below leave out.", "VASP prints its BRMIX warning once in a charged cell's first, rough run, since that starts from neutral atoms' density. That one is harmless."]}, "run_times": ["r²SCAN relaxation in VASP (80 atoms): 535 s on 16 vCPUs (Intel Xeon).", "r²SCAN force constants in VASP, 3 runs (80 atoms): 803 to 1,705 s each on 16 vCPUs (AMD EPYC, Intel Xeon).", "the change in the force constants, and the supercell's stability, 4 runs: 2 to 3 s each on 4 vCPUs (AMD EPYC, Intel Xeon).", "r²SCAN relaxation in VASP (160 atoms): 2,609 s on 32 vCPUs (AMD EPYC).", "r²SCAN force constants in VASP, 4 runs (160 atoms): 2,568 to 6,367 s each on 32 vCPUs (AMD EPYC, Intel Xeon).", "the T-matrix, and the Boltzmann equation in phono3py, 3 runs: 265 to 284 s each on 16 vCPUs (Intel Xeon).", "the scattering's phase shifts, for any resonances, 3 runs: 108 to 116 s each on 16 vCPUs (AMD EPYC, Intel Xeon).", "HSE06 relaxation in VASP (80 atoms): 962 s on 32 vCPUs (AMD EPYC).", "HSE06 force constants in VASP, 4 runs (80 atoms): 1,513 to 2,290 s each on 32 vCPUs (AMD EPYC, Intel Xeon).", "PBEsol relaxation in VASP (80 atoms): 181 s on 16 vCPUs (Intel Xeon).", "PBEsol force constants in VASP (80 atoms): 1,525 s on 16 vCPUs (AMD EPYC)."]}